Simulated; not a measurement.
{"formula": "CuNi2(PO4)2", "space_group": "P2_1/c", "property": "lattice thermal conductivity", "of": {"temperature_K": 600}, "method": {"name": "the phonons' Boltzmann equation with three-phonon, four-phonon and isotope scattering but none by spins, and wave-like tunnelling between branches, on forces from r²SCAN+U", "program": "The DFT code, phono3py 4.13 and FourPhonon 1.3, with our own scripts for the force constants", "known_error": "In our test of r²SCAN near 300 K on 44 crystals that are bonded in three dimensions, it lay typically 13% above single crystals' measured values and 50% above polycrystals', and one in ten was off by a factor of 2. None of those was a metal or a magnet, or held hydrogen."}, "notes": ["Those differ slightly, which adds to the error of any difference between the runs, and can by itself fail a check.", "The crystal is taken as perfectly ordered, and any mixing of its elements on one kind of site, as in a solid solution, would usually lower the conductivity, and greatly if their masses differ widely.", "The conductivity is a mean over directions, for the perfect lattice as it is at 0 K, whether or not that survives to this temperature.", "The force constants were fitted to the forces in 70 randomly displaced supercells, with Born charges found by perturbation theory with PBEsol+U, on the crystal as relaxed in that, with a U of 7 eV on Cu and 6.2 eV on Ni.", "The forces are those of the ferrimagnetic state that was calculated, at 0 K. Heat that the spins carry is left out, and so is their scattering of phonons. That scattering would lower the lattice's part, above all where the spins are disordered. In our test at 300 K, MnF₂, MnO and MnTe, and NiO and Fe₂O₃ with a U, came out at 0.7 to 1.4 times their measured conductivities, but Cr₂O₃ at 3.4 times.", "The strongest bonds set the cubic forces' share, which says little of a loosely held atom.", "The carriers' medians are weighted by the heat that each mode carries, and that of the free path needn't be the product of the other two. These medians follow whichever modes still carry the heat, so more scattering can raise them.", "Branches are counted from the lowest at each wavevector.", "The phonons' mesh has 225 wavevectors, and a listed mode's share of the heat is that of all its equivalent wavevectors together. The modes nearest Γ also stand for the longer waves that the mesh misses, so their shares, and those of the lowest frequencies, depend on the mesh.", "Tunnelling between branches is in the conductivity, and is left out of the shares of the heat and of the medians.", "The grains' walls are taken to scatter every phonon. The values by axis within one grain have the bulk crystal's tunnelling.", "The heat capacity and the diffusivity too are the vibrations' alone.", "Wavevectors q are in the reciprocal axes of the conventional cell.", "The remaining notes are on the crystal's structure and ground state.", "r²SCAN+U can choose the wrong magnetic order, or give one to a crystal that really has none."], "caution": "The crystal's structure or ground state is in some doubt; see the notes after the results.", "structure": {"cell": {"a": 4.67, "b": 9.453, "c": 7.89, "beta": 125.63}, "sites": [["Cu", "2a", 0, 0, 0], ["Ni", "4e", 0.1763, 0.1247, 0.649], ["P", "4e", 0.3414, 0.6776, 0.3503], ["O", "4e", 0.0826, 0.584, 0.1598], ["O", "4e", 0.2195, 0.6699, 0.8258], ["O", "4e", 0.2963, 0.1748, 0.1163], ["O", "4e", 0.3874, 0.6121, 0.5458]], "relaxed_in": "r²SCAN+U (U = 2.4 eV on Ni)", "starting_structure": "a calculated one from the Materials Project"}, "values": {"conductivity_W_per_m_K": 4.6, "conductivity_by_axis_W_per_m_K": {"a": 4.5, "b": 4.5, "c": 4.5}, "principal_conductivities_W_per_m_K": [4.4, 4.5, 4.9], "isotopically_pure_conductivity_W_per_m_K": 4.6, "conductivity_in_100_nm_grains_W_per_m_K": 3.5, "conductivity_by_axis_within_one_100_nm_grain_W_per_m_K": {"a": 3.5, "b": 3.3, "c": 3.4}, "frequency_below_which_heat_is_carried_in_100_nm_grains_cm-1": {"50%": 80, "90%": 196}, "percent_of_heat_by_the_lowest_three_branches_in_100_nm_grains": 59, "lattice_thermal_diffusivity_mm2_per_s": 1.4, "isochoric_heat_capacity_MJ_per_m3_K": 3.32, "heat_carriers": {"median_free_path_nm": 24, "median_speed_km_per_s": 3.1, "median_lifetime_ps": 7.1, "percent_of_heat_capacity_that_carries_half_the_heat": 0.7}, "frequency_below_which_heat_is_carried_cm-1": {"50%": 70, "90%": 173}, "percent_of_heat_by_frequency_cm-1": {"0 to 25": 3, "25 to 50": 29, "50 to 75": 27, "75 to 100": 12, "100 to 125": 10, "125 to 150": 6, "150 to 175": 4, "175 to 200": 3, "200 to 225": 2, "225 to 250": 1, "over 250": 4}, "percent_of_heat_by_branch": {"1": 28, "2": 22, "3": 19, "4": 5, "5": 7, "6": 2, "7 to 78": 18}, "modes_that_carry_the_most_heat": [{"branch": 1, "at": "q = (0, 1/5, 0)", "equivalent_wavevectors": 2, "frequency_cm-1": 23, "speed_km_per_s": 3.2, "lifetime_ps": 66, "percent_of_heat": 3.1}, {"branch": 3, "at": "q = (1/9, 0, −1/5)", "equivalent_wavevectors": 2, "frequency_cm-1": 53, "speed_km_per_s": 5.5, "lifetime_ps": 16, "percent_of_heat": 3.1}, {"branch": 3, "at": "q = (1/9, 1/5, −1/5)", "equivalent_wavevectors": 4, "frequency_cm-1": 71, "speed_km_per_s": 5.8, "lifetime_ps": 8.1, "percent_of_heat": 2.6}, {"branch": 1, "at": "q = (0, 0, 1/5)", "equivalent_wavevectors": 2, "frequency_cm-1": 32, "speed_km_per_s": 3.1, "lifetime_ps": 39, "percent_of_heat": 2.4}, {"branch": 3, "at": "q = (0, 1/5, 0)", "equivalent_wavevectors": 2, "frequency_cm-1": 45, "speed_km_per_s": 6.2, "lifetime_ps": 13, "percent_of_heat": 2.3}, {"branch": 2, "at": "q = (0, 0, 1/5)", "equivalent_wavevectors": 2, "frequency_cm-1": 34, "speed_km_per_s": 3.2, "lifetime_ps": 35, "percent_of_heat": 2.2}, {"branch": 1, "at": "q = (1/9, 1/5, 0)", "equivalent_wavevectors": 4, "frequency_cm-1": 42, "speed_km_per_s": 3.2, "lifetime_ps": 21, "percent_of_heat": 2.2}, {"branch": 1, "at": "q = (1/9, 1/5, −1/5)", "equivalent_wavevectors": 4, "frequency_cm-1": 39, "speed_km_per_s": 3.2, "lifetime_ps": 21, "percent_of_heat": 2.1}], "heat_capacity_weighted_anharmonic_linewidth_percent_of_frequency": 3.2, "cubic_forces_at_classical_thermal_displacements_percent_of_harmonic": 19, "four_phonon_percent_of_heat_carrying_phonons_scattering": 11, "tunnelling_percent_of_conductivity": 11}, "ground_state": {"method": "r²SCAN+U", "program": "dft", "energy_above_hull_meV_per_atom": 0, "magnetic_order": "ferrimagnetic"}, "notes_on_the_results": {"notes": ["The direction of the lowest principal value lies 26° from c.", "The conductivity would be 11% higher without four-phonon scattering, and unchanged in the relaxation-time approximation.", "Our own correction for the longest sound waves, which phono3py's mesh samples poorly, gives 15% of the conductivity.", "Tunnelling isn't calculated again for the mean values without four-phonon scattering, with one isotope of each element and in grains, but is held at 0.50 W/(m K).", "By the fitted force constants, the lowest optical mode at Γ is 90 cm⁻¹, with 50% of its kinetic energy on Cu, 30% on Ni and 14% on O; and the lowest mode of the waves that double the cell, at q = (0, 1/2, 0), is 56 cm⁻¹, with 33% of its kinetic energy on Ni, 31% on O, 22% on Cu and 15% on P.", "A separate calculation of its harmonic spectrum, by frozen waves, found no imaginary mode at its own wavevectors.", "The remaining notes are on the crystal's structure and ground state.", "The crystal has moments on Cu, which has no U, and in our tests on such compounds the gap in r²SCAN+U was typically a third of HSE06's."]}, "run_times": {"this_property": ["Drawing of randomly displaced supercells: 3 s on 4 vCPUs (AMD EPYC).", "r²SCAN+U single point, 70 runs (spin-polarised): from 36 s (78 atoms, 2×2×2 k-mesh) to 4.9 min (130 atoms, 12 k-points) on 16 vCPUs (AMD EPYC), summing to 1.9 h.", "r²SCAN+U single point, 4 runs (spin-polarised): from 3.3 min (78 atoms, 8 k-points) to 23 min (130 atoms, 12 k-points) on 16 vCPUs (AMD EPYC), summing to 43 min.", "PBEsol+U single point, 2 runs (26 atoms, 36 k-points, spin-polarised): 22 to 38 s each on 4 vCPUs (AMD EPYC).", "PBEsol+U single point (26 atoms, 128 k-points, spin-polarised): 22 s on 16 vCPUs (AMD EPYC).", "PBEsol+U search for the lowest filling of the orbitals (26 atoms, 12 k-points, spin-polarised, light settings): 52 s on 4 vCPUs (AMD EPYC).", "PBEsol+U relaxation (26 atoms, 36 k-points, spin-polarised, 5 steps): 14 s on 16 vCPUs (AMD EPYC).", "PBEsol+U single point with band energies, 3 runs (26 atoms, 128 k-points, spin-polarised): from 24 s (bands at 44 k-points) to 43 s (bands at 102 k-points) on 16 vCPUs (AMD EPYC), summing to 1.7 min.", "PBEsol+U DFPT permittivity and Born charges with their ground state (26 atoms, 48 k-points, 192-point k-mesh for the field's response in a reduced basis, spin-polarised): 6.4 min on 16 vCPUs (AMD EPYC).", "phono3py and FourPhonon, phonon Boltzmann transport with three-phonon scattering and randomly sampled four-phonon processes, after a fit of force constants to given forces (26 atoms, 225 three-phonon q-points): 9.7 min on 16 vCPUs (Intel Xeon).", "Together these used 47 vCPU-hours."]}}